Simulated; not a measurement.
{"formula": "Ta4GeC2S", "space_group": "P-6m2", "property": "relaxed structure and formation energy", "method": {"name": "r²SCAN", "program": "dft", "known_error": "On alloys and other crystals with few anions or none in our tests, it missed measured formation enthalpies by 0.05 eV per atom and volumes by 1.5% on average. Its competing phases and elements may have used any of our builds. Put on one zero, their energies agreed within 0.13 meV per atom in nine of ten, but about one magnetic run in fifty ended in another state."}, "notes": ["A learned potential took the relaxation's first steps, and DFT finished it. No distortion of lower symmetry was looked for, except any that an order of spins or orbitals brings, so the crystal may be unstable against one.", "The values with spin–orbit coupling rest on a further run, with no atom moved. All the others leave it out.", "The hull is built from a list of measured and predicted phases of these elements, in the same method. Most of those were relaxed by a learned potential and then loosely by DFT, which in a few left the potential's cell as it was.", "In our tests the cohesive energies of 22 transition metals missed by 0.4 eV per atom on average, and a compound carries its elements' errors in proportion.", "The states at the Fermi level are averaged over about 0.1 eV.", "A label such as Ta1 counts that element's sites, in the structure's order.", "Our list of phases has no other structure of this formula, so none was compared."], "values": {"formation_energy_eV_per_atom": -0.668, "energy_above_hull_meV_per_atom": 71, "cohesive_energy_eV_per_atom": 7.4, "band_gap_eV": 0.0, "states_at_fermi_level_per_eV_per_atom": 0.38, "unenhanced_sommerfeld_coefficient_mJ_per_K2_per_mol_of_atoms": 0.9, "density_g_per_cm3": 12.75, "volume_Å3_per_atom": 13.88, "magnetic_order": "none", "formation_energy_with_spin_orbit_eV_per_atom": -0.664, "band_gap_with_spin_orbit_eV": 0.0, "states_at_fermi_level_with_spin_orbit_per_eV_per_atom": 0.39, "dimensions_of_bonding": 3, "is_polar": false, "nearest_neighbours_Å": {"Ta–C": 2.2, "Ta–S": 2.6, "Ta–Ge": 2.7}, "neighbours": {"Ta1": "3 C at 2.20 Å, 3 S at 2.60 Å and 10 Ta (3 at 2.92, 6 at 3.29 and 1 at 3.56 Å) [TaC₃S₃ octahedron, angles 78 to 97°]", "Ta2": "3 C at 2.20 Å, 3 Ge at 2.70 Å and 9 Ta (3 at 2.92 and 6 at 3.29 Å)", "Ge": "6 Ta at 2.70 Å [trigonal prism]", "C": "6 Ta at 2.20 Å", "S": "6 Ta at 2.60 Å"}, "shortest_distances_of_other_pairs_Å": {"Ge–Ge": 3.29}, "lowest_mixture_of_other_formulas": [{"formula": "Ta6C5", "space_group": "P3_112", "share_of_atoms": 0.375, "formation_energy_eV_per_atom": -0.718, "structure_is_by_analogy": true}, {"formula": "Ta2CS2", "space_group": "P3m1", "share_of_atoms": 0.312, "formation_energy_eV_per_atom": -1.077, "structure_is_from": "our own calculations"}, {"formula": "Ta10Ge6C", "space_group": "P-31m", "share_of_atoms": 0.29, "formation_energy_eV_per_atom": -0.458, "structure_is_by_analogy": true}, {"formula": "Ge", "share_of_atoms": 0.023}], "energy_above_that_mixture_meV_per_atom": 71}, "structure": {"cell": {"a": 3.294, "c": 11.817}, "sites": [["Ta", "2g", 0, 0, 0.3494], ["Ta", "2h", "1/3", "2/3", 0.162], ["Ge", "1a", 0, 0, 0], ["C", "2i", "2/3", "1/3", 0.2564], ["S", "1d", "1/3", "2/3", 0.5]], "relaxed_in": "r²SCAN", "before_relaxation": {"source": "a calculated one from the Open Quantum Materials Database", "space_group": "P-6m2", "cell": {"a": 3.283, "c": 12.031}, "sites": [["Ta", "2g", 0, 0, 0.3513], ["Ta", "2h", "1/3", "2/3", 0.1638], ["Ge", "1a", 0, 0, 0], ["C", "2i", "2/3", "1/3", 0.2572], ["S", "1d", "1/3", "2/3", 0.5]]}}, "notes_on_the_results": {"notes": ["Through its 3 C and 3 S, Ta1 shares a face with 1 Ta, edges with 9 Ta, and corners with 9 Ta (Ta–C/S–Ta 137 to 180°). Through its 3 C, Ta2 shares edges with 3 Ta, and corners with 9 Ta (Ta–C–Ta 97 to 180°). That count leaves out Ge.", "The formation energy is relative to bcc Ta, diamond Ge, graphite and orthorhombic S₈.", "No lower state came from starting with parallel spins."]}, "run_times": {"relaxation_and_ground_state": ["The learned potential PET-MAD, first guess at the structure, which DFT may not use (8 atoms): 10 s on 4 vCPUs (AMD EPYC).", "r²SCAN single point, 5 runs (8 atoms): from 8 s (363 k-points, light settings) to 18 s (1,125 k-points) on 4 vCPUs (AMD EPYC), summing to 62 s.", "r²SCAN relaxation (8 atoms, 432 k-points, 7 steps): 19 s on 4 vCPUs (AMD EPYC).", "r²SCAN relaxation (8 atoms, 1,125 k-points, 4 steps): 12 s on 16 vCPUs (AMD EPYC).", "r²SCAN single point with band energies (8 atoms, 576 k-points, bands at 184 k-points): 23 s on 4 vCPUs (AMD EPYC).", "r²SCAN single point with density of states (8 atoms, 243 k-points, 1,944-point k-mesh for the density of states): 18 s on 4 vCPUs (AMD EPYC).", "r²SCAN+SOC single point with density of states (8 atoms, 243 k-points, 1,944-point k-mesh for the density of states): 24 s on 16 vCPUs (AMD EPYC).", "Together these used 18 vCPU-minutes."]}}